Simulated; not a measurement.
{"formula": "GaTa4Te4Se4", "space_group": "F-43m", "property": "phonon spectrum", "method": {"name": "harmonic phonons by finite displacements in r²SCAN+rVV10", "program": "Our DFT code for the forces and phonopy 4.13 for the interpolation, with our own scripts for the force constants and sums", "known_error": "In our tests of r²SCAN, 11 of 136 crystals with a measured structure had an imaginary mode, and in 7 crystals whose lowest mode was at 20i to 73i cm⁻¹, VASP's lay within 9 cm⁻¹ of it."}, "notes": ["The force constants are from frozen waves at 3 distinct wavevectors, on a superlattice that is at least 15 Å across.", "The electrons are smeared by 0.15 eV, which weakens any anomaly that comes from the Fermi surface.", "The zone's boundary is listed only where a wave doubles the cell.", "The k-points can move a metal's low modes far: in our tests a denser mesh raised one by half in one metal, and made a large imaginary one real in another.", "The spectrum is that of this magnetic state, and weak moments that the real metal lacks could hide an instability.", "The dispersion's lines are in the reciprocal axes of the conventional cell, and run from Γ up to the wave that doubles the primitive cell. A point with * is interpolated, which is least sure for the lowest branches, and can make a real mode imaginary.", "A negative frequency is an imaginary one.", "The values leave out spin–orbit coupling."], "caution": "Some of these results are doubtful; see the notes after them.", "values": {"has_imaginary_modes": true, "most_imaginary_frequency_cm-1": -217, "most_imaginary_at": "Γ", "highest_frequency_cm-1": 269, "optical_frequencies_at_gamma_cm-1": [-217, -217, -217, -125, -125, 76, 76, 76, 91, 91, 91, 113, 113, 113, 123, 123, 142, 142, 142, 173, 184, 184, 184, 189, 190, 190, 190, 192, 192, 229, 229, 229, 255, 266, 266, 266], "frequencies_at_zone_boundary_cm-1": {"L": [-212, -212, -180, -148, -148, 41, 41, 70, 70, 70, 79, 102, 102, 111, 117, 117, 118, 118, 124, 124, 136, 136, 165, 169, 182, 184, 184, 189, 189, 190, 190, 195, 228, 228, 235, 251, 263, 263, 269], "X": [-209, -209, -166, -165, -131, 51, 51, 70, 70, 74, 85, 100, 100, 114, 114, 117, 118, 118, 121, 131, 135, 135, 157, 170, 183, 183, 183, 189, 190, 190, 190, 195, 226, 226, 239, 250, 264, 264, 266]}, "dispersion_cm-1": {"(ζ, 0, 0)": {"ζ = 0": [-217, -217, -217, -125, -125, 0, 0, 0, 76, 76, 76, 91, 91, 91, 113, 113, 113, 123, 123, 142, 142, 142, 173, 185, 185, 185, 189, 190, 190, 190, 192, 192, 229, 229, 229, 255, 266, 266, 266], "ζ = 1/2*": [-213, -213, -194, -149, -130, 31, 31, 53, 74, 74, 83, 96, 96, 99, 113, 117, 117, 122, 127, 133, 137, 137, 167, 178, 184, 184, 184, 190, 190, 190, 190, 193, 228, 228, 234, 252, 265, 265, 267], "ζ = 1": [-209, -209, -166, -165, -131, 51, 51, 70, 70, 74, 85, 100, 100, 114, 114, 117, 118, 118, 121, 131, 135, 135, 157, 170, 183, 183, 183, 189, 190, 190, 190, 195, 226, 226, 239, 250, 264, 264, 266]}, "(ζ, ζ, 0)": {"ζ = 0": [-217, -217, -217, -125, -125, 0, 0, 0, 76, 76, 76, 91, 91, 91, 113, 113, 113, 123, 123, 142, 142, 142, 173, 185, 185, 185, 189, 190, 190, 190, 192, 192, 229, 229, 229, 255, 266, 266, 266], "ζ = 1/2*": [-211, -203, -191, -147, -146, 35, 50, 66, 71, 75, 76, 97, 101, 105, 117, 119, 120, 123, 126, 127, 133, 136, 165, 171, 182, 184, 184, 189, 189, 190, 191, 194, 228, 228, 235, 251, 263, 264, 268], "ζ = 1": [-209, -209, -166, -165, -131, 51, 51, 70, 70, 74, 85, 100, 100, 114, 114, 117, 118, 118, 121, 131, 135, 135, 157, 170, 183, 183, 183, 189, 190, 190, 190, 195, 226, 226, 239, 250, 264, 264, 266]}, "(ζ, ζ, ζ)": {"ζ = 0": [-217, -217, -217, -125, -125, 0, 0, 0, 76, 76, 76, 91, 91, 91, 113, 113, 113, 123, 123, 142, 142, 142, 173, 185, 185, 185, 189, 190, 190, 190, 192, 192, 229, 229, 229, 255, 266, 266, 266], "ζ = 1/4*": [-214, -214, -200, -138, -138, 24, 24, 51, 73, 76, 76, 96, 96, 100, 115, 115, 116, 124, 124, 133, 139, 139, 168, 180, 183, 184, 184, 190, 190, 191, 191, 193, 229, 229, 233, 252, 265, 265, 268], "ζ = 1/2": [-212, -212, -180, -148, -148, 41, 41, 70, 70, 70, 79, 102, 102, 111, 117, 117, 118, 118, 124, 124, 136, 136, 165, 169, 182, 184, 184, 189, 189, 190, 190, 195, 228, 228, 235, 251, 263, 263, 269]}}, "density_of_states": {"bin_width_cm-1": 20, "percent_of_modes": [0, 2, 3, 9, 4, 12, 13, 0, 5, 21, 0, 8, 3, 8], "percent_imaginary": 12.8}, "mean_frequency_cm-1": null, "zero_point_energy_meV_per_atom": null, "vibrational_entropy_J_per_K_mol_atoms": null, "isochoric_heat_capacity_J_per_K_mol_atoms": null}, "structure": {"cell": {"a": 10.897}, "sites": [["Ga", "4a", 0, 0, 0], ["Ta", "16e", 0.4025, 0.4025, 0.4025], ["Te", "16e", 0.136, 0.136, 0.136], ["Se", "16e", 0.6311, 0.6311, 0.6311]], "relaxed_in": "r²SCAN+rVV10", "starting_structure": "a calculated one from the Materials Project"}, "ground_state": {"method": "r²SCAN+rVV10", "program": "our DFT code", "energy_above_hull_meV_per_atom": 0, "magnetic_order": "ferromagnetic", "kind_of_order_is_decided_in_this_method": false}, "notes_on_the_results": {"notes": ["Those differ slightly, which adds to the error of any difference between the runs, and can by itself fail a check.", "The imaginary modes weren't calculated again with more k-points, although too few can make one where the bands are steep.", "There are imaginary modes at 3 of the 3 wavevectors that were calculated. The lowest calculated mode is 217i cm⁻¹ at Γ. It has 71% of its kinetic energy on Ta and 28% on Se. So in r²SCAN the crystal would distort at 0 K, but that functional can invent such a mode in a magnetic metal. In our test it gave a stable ferromagnet (hcp Co) a mode of about 250i cm⁻¹ in two codes, where PBEsol has a real one at 266 cm⁻¹. But 13% of the modes in its spectrum are imaginary, against 1% in that test.", "The sums over the modes don't count as values, since they need every mode to be real. With every imaginary mode, which is 12.8% of all, taken as a real one of the same size, the sums over the zone give a mean frequency of 158 cm⁻¹, a zero-point energy of 29.3 meV per atom, and at 298 K an entropy of 34.9 and a heat capacity of 23.6 J/(K·mol of atoms). The lowest gap in the spectrum runs from 142 to 157 cm⁻¹.", "The forces are those of its calculated ferromagnetic order at 0 K.", "The remaining notes are on the crystal's structure and ground state.", "The magnetic order is undecided, since the lowest states are too close to rank with confidence. DFT often gives a metal weak moments that the real one lacks, so this one's may not be real.", "The ground state's Fermi level lies about 0.3 eV above a gap of about 0.4 eV, with 1 electron between them for every 13 atoms."]}, "run_times": {"this_property": ["Our DFT code, r²SCAN+rVV10 single point, 7 runs (13 atoms, 8×8×8 k-mesh, spin-polarised): 31 s to 4.0 min each on 16 vCPUs (AMD EPYC), summing to 23 min.", "Our DFT code, r²SCAN+rVV10 single point, 17 runs (26 atoms, 256 k-points, spin-polarised): 32 to 61 min each on 16 vCPUs, summing to 12 h.", "phonopy, phonon spectrum and thermal properties from given force constants (13 atoms): 2 s on 4 vCPUs (AMD EPYC).", "phonopy, phonon density of states from given force constants (13 atoms): 2 s on 4 vCPUs (AMD EPYC).", "phonopy, phonon dispersion from given force constants (13 atoms): 1 s on 4 vCPUs (AMD EPYC).", "Together these used 197 vCPU-hours."]}}